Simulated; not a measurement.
{"formula": "Sr2Ag4SnGe3", "space_group": "P-4m2", "property": "optical response and colour of a metal", "method": {"name": "r²SCAN", "program": "dft", "known_error": "In our tests on 21 metals, its reflectance near 633 nm missed the measured one by 4 percentage points in the median, but by 19 to 28 in copper, TiN and AuAl₂, and in an earlier test by 38 in VN."}, "notes": ["The spectrum is that of independent particles, without local fields or spin–orbit coupling. The free electrons' damping isn't calculated, but taken as 0.1 eV. The transitions between bands are smeared by 0.1 eV, and their lifetimes, which would smooth peaks and dips, are left out.", "A reflectance is a flat surface's at normal incidence, and the colour is that of its mirror reflection in daylight. They and ε are means over polarisations. The film is free-standing and has that mean ε, and the sunlight is AM1.5G. The sphere is far smaller than the wavelength, and a value for a range is a mean over photon energy. The dip is the lowest clear local minimum from 390 to 750 nm, and its place is only rough.", "r²SCAN puts the filled d bands of Ag too high, so any transitions from them begin too low, in a true metal by some tenths of an eV.", "The lowest plasmon is taken as the first energy at which ε₁ rises through zero with an ε₂ under 2, or under 5 if that zero is sharp. The strongest peak of energy loss can lie far higher. Over 8 eV ε₁ often grazes zero, so the plasmon can be many eV wide, and another zero could have counted. Its energy hasn't been tested against measurement."], "values": {"unscreened_plasma_energy_of_free_electrons_eV": 5.06, "least_unscreened_plasma_energy_over_polarisations_eV": 4.37, "polarisation_of_plasmon_and_onset": "across c", "lowest_plasmon_eV": 12.5, "interband_onset_eV": null, "reflectance_percent": {"450 nm": 33, "550 nm": 45, "633 nm": 62, "650 nm": 65}, "permittivity_at_633_nm": {"ε1": -6.6, "ε2": 6.5}, "dip_in_reflectance": {"wavelength_nm": 490, "reflectance_percent": 32}, "interband_ε2": {"0.5 eV": 65, "0.75 eV": 38, "1 eV": 35, "1.25 eV": 18, "1.5 eV": 10, "2 eV": 6.0, "3 eV": 10, "5 eV": 5.5}, "plasmonic_quality_−ε1/ε2_at_633_nm": 1.0, "colour_CIELAB": {"L*": 74, "a*": 12, "b*": 16, "C*": 20}, "sunlight_absorbed_by_an_opaque_piece_percent": 35, "daylight_through_a_10_nm_film_percent": 56, "width_of_hyperbolic_range_eV": 0.0, "absorption_of_a_small_sphere_in_water_um2_per_um3": {"400 to 700 nm": 28, "700 to 1350 nm": 5.2}, "mean_interband_ε2_from_800_to_2500_nm": 30}, "structure": {"cell": {"a": 4.47, "c": 11.333}, "sites": [["Sr", "2g", 0, 0.5, 0.2363], ["Ag", "1a", 0, 0, 0], ["Ag", "1b", 0.5, 0.5, 0], ["Ag", "2g", 0, 0.5, 0.6463], ["Sn", "1c", 0.5, 0.5, 0.5], ["Ge", "1d", 0, 0, 0.5], ["Ge", "2g", 0, 0.5, 0.8722]], "relaxed_in": "r²SCAN", "starting_structure": "a calculated one from the Alexandria database"}, "ground_state": {"method": "r²SCAN", "program": "dft", "energy_above_hull_meV_per_atom": 72, "magnetic_order": "none"}, "notes_on_the_results": {"notes": ["The free electrons' plasma energy is 5.06 eV (5.4 across c and 4.4 along c). The plasmon is given for light polarised across c, where the crystal conducts best. That polarisation's ε₁ first rises through zero at 2.51 eV, but with an ε₂ of 5.2 that is too damped to count as a plasmon. The lowest zero that is sharp, or has little loss, is the plasmon at 12.50 eV.", "Up to 8 eV, the mean ε₂ of the transitions between bands has a local peak of 11 at 3.2 eV. For light polarised across c, the ε₂ of the transitions between bands is already over 1 at 0.3 eV, the lowest energy that is looked at, so no onset is given. A clear window, in which it stays under 1 just above the plasmon, is looked for only where the plasmon lies under 5 eV.", "At 633 nm, by axis, ε is −8.4 + 6.6i across c and −3.1 + 6.2i along c. Depending on the polarisation, it reflects 69% across c and 48% along c, a contrast of 21 points.", "Between 0.5 and 5 eV, a small sphere of it in water absorbs with its most prominent peak at 2.25 eV, where its cross-section for each volume is 41 μm² per μm³ and ε is −3.8 + 4.9i for the polarisation that absorbs most. By 5 eV that cross-section has risen further, to 91. The sphere's plasmon needs ε₁ near −3.5 and a small ε₂.", "From 3.24 eV to 3.57 eV, ε₁ is negative for one polarisation and positive for another, and that is the widest of several such stretches. But to count as hyperbolic it has to be larger in size than ε₂ in both, and no such range is 0.05 eV wide. Within that stretch it comes nearest at 3.45 eV, where ε is −0.75 + 11i across c and 0.75 + 11i along c."]}, "run_times": {"this_property": ["r²SCAN single point with independent-particle optics (10 atoms, 256 k-points, 128-point k-mesh for the optics, 152 bands, k·p interpolation between the k-points): 2.6 min on 4 vCPUs (AMD EPYC)."]}}